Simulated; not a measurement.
{"formula": "BaMg(CO3)2", "space_group": "R-3c", "property": "infrared spectrum", "method": {"name": "r²SCAN, from the harmonic vibrations at Γ and the Born charges", "program": "dft", "known_error": "In our tests of r²SCAN on 200 measured infrared and Raman lines of 41 crystals, half of the frequencies were within 1.6% and nine in ten within 7%, soft ones worst, but no intensity was compared with a measurement."}, "notes": ["By symmetry, the optical modes are 4A1g + 9Eg, seen in Raman spectra alone; 5A2u + 10Eu, seen in infrared spectra alone; and 5A1u + 5A2g, seen in neither.", "Only a few kinds of bond are examined in naming a mode's motion, so it may also stretch others.", "The lines are at their harmonic, transverse frequencies. Stability away from Γ wasn't calculated. Intensities are areas, averaged over directions and for a mole of the formula as it's written. A relative one has the largest as 100, and is null where symmetry forbids the line. Brackets give the direction of the field that is absorbed. Only the main shares of the kinetic energy are given.", "The remaining notes are on the crystal's structure and ground state.", "The gap in r²SCAN is typically 20 to 30% too narrow, by our tests."], "values": {"infrared_active_lines": 15, "strongest_line_cm-1": 1447, "its_intensity_km_per_mol": 5028, "total_intensity_km_per_mol": 7009, "highest_polar_longitudinal_frequency_cm-1": 1575, "lines": [{"frequency_cm-1": 36, "symmetry": "Eg", "relative_intensity": null, "raman_active": true, "kinetic_energy": "O 50%, Ba 43%"}, {"frequency_cm-1": 45, "symmetry": "A2g", "relative_intensity": null, "raman_active": false, "kinetic_energy": "O 69%, Ba 30%", "motion": "turns CO₃ groups"}, {"frequency_cm-1": 56, "symmetry": "A2u (∥ c)", "relative_intensity": 1, "raman_active": false, "kinetic_energy": "O 66%, Ba 29%"}, {"frequency_cm-1": 78, "symmetry": "Eu (⊥ c)", "relative_intensity": 0, "raman_active": false, "kinetic_energy": "O 68%, Mg 16%, C 16%", "motion": "shifts CO₃ groups"}, {"frequency_cm-1": 96, "symmetry": "A1g", "relative_intensity": null, "raman_active": true, "kinetic_energy": "O 98%", "motion": "turns CO₃ groups"}, {"frequency_cm-1": 107, "symmetry": "Eg", "relative_intensity": null, "raman_active": true, "kinetic_energy": "Ba 54%, O 42%"}, {"frequency_cm-1": 116, "symmetry": "A1u", "relative_intensity": null, "raman_active": false, "kinetic_energy": "O 83%"}, {"frequency_cm-1": 122, "symmetry": "Eg", "relative_intensity": null, "raman_active": true, "kinetic_energy": "O 86%", "motion": "shifts CO₃ groups"}, {"frequency_cm-1": 122, "symmetry": "Eu (⊥ c)", "relative_intensity": 4, "raman_active": false, "kinetic_energy": "Ba 50%, O 35%"}, {"frequency_cm-1": 123, "symmetry": "A2g", "relative_intensity": null, "raman_active": false, "kinetic_energy": "Ba 61%, O 35%"}, {"frequency_cm-1": 187, "symmetry": "A1u", "relative_intensity": null, "raman_active": false, "kinetic_energy": "O 77%, Mg 16%"}, {"frequency_cm-1": 196, "symmetry": "A2u (∥ c)", "relative_intensity": 1, "raman_active": false, "kinetic_energy": "O 71%, Ba 22%", "motion": "turns CO₃ groups"}, {"frequency_cm-1": 205, "symmetry": "Eu (⊥ c)", "relative_intensity": 3, "raman_active": false, "kinetic_energy": "O 87%", "motion": "turns CO₃ groups"}, {"frequency_cm-1": 244, "symmetry": "Eg", "relative_intensity": null, "raman_active": true, "kinetic_energy": "O 91%"}, {"frequency_cm-1": 247, "symmetry": "Eu (⊥ c)", "relative_intensity": 0, "raman_active": false, "kinetic_energy": "O 79%, Mg 19%", "motion": "turns CO₃ groups"}, {"frequency_cm-1": 273, "symmetry": "Eg", "relative_intensity": null, "raman_active": true, "kinetic_energy": "O 94%", "motion": "turns CO₃ groups"}, {"frequency_cm-1": 300, "symmetry": "A1g", "relative_intensity": null, "raman_active": true, "kinetic_energy": "O 79%, C 21%", "motion": "shifts CO₃ groups"}, {"frequency_cm-1": 301, "symmetry": "A2g", "relative_intensity": null, "raman_active": false, "kinetic_energy": "O 72%, C 19%", "motion": "shifts CO₃ groups"}, {"frequency_cm-1": 344, "symmetry": "Eu (⊥ c)", "relative_intensity": 17, "raman_active": false, "kinetic_energy": "Mg 71%, O 28%", "motion": "stretches Mg–O"}, {"frequency_cm-1": 351, "symmetry": "Eu (⊥ c)", "relative_intensity": 2, "raman_active": false, "kinetic_energy": "Mg 63%, O 36%", "motion": "stretches Mg–O"}, {"frequency_cm-1": 363, "symmetry": "A2u (∥ c)", "relative_intensity": 6, "raman_active": false, "kinetic_energy": "Mg 87%", "motion": "stretches Mg–O"}, {"frequency_cm-1": 430, "symmetry": "A1u", "relative_intensity": null, "raman_active": false, "kinetic_energy": "Mg 74%, O 16%", "motion": "stretches Mg–O"}, {"frequency_cm-1": 700, "symmetry": "Eg", "relative_intensity": null, "raman_active": true, "kinetic_energy": "O 91%", "motion": "bends CO₃ groups"}, {"frequency_cm-1": 700, "symmetry": "Eu (⊥ c)", "relative_intensity": 0, "raman_active": false, "kinetic_energy": "O 89%", "motion": "bends CO₃ groups"}, {"frequency_cm-1": 701, "symmetry": "Eg", "relative_intensity": null, "raman_active": true, "kinetic_energy": "O 92%", "motion": "bends CO₃ groups"}, {"frequency_cm-1": 702, "symmetry": "Eu (⊥ c)", "relative_intensity": 0, "raman_active": false, "kinetic_energy": "O 90%", "motion": "bends CO₃ groups"}, {"frequency_cm-1": 867, "symmetry": "A2u (∥ c)", "relative_intensity": 3, "raman_active": false, "kinetic_energy": "C 79%, O 20%", "motion": "bends CO₃ groups"}, {"frequency_cm-1": 874, "symmetry": "A1g", "relative_intensity": null, "raman_active": true, "kinetic_energy": "C 77%, O 23%", "motion": "bends CO₃ groups"}, {"frequency_cm-1": 878, "symmetry": "A2g", "relative_intensity": null, "raman_active": false, "kinetic_energy": "C 77%, O 23%", "motion": "bends CO₃ groups"}, {"frequency_cm-1": 878, "symmetry": "A1u", "relative_intensity": null, "raman_active": false, "kinetic_energy": "C 75%, O 24%", "motion": "bends CO₃ groups"}, {"frequency_cm-1": 1125, "symmetry": "A2u (∥ c)", "relative_intensity": 0, "raman_active": false, "kinetic_energy": "O 100%", "motion": "stretches C–O symmetrically"}, {"frequency_cm-1": 1126, "symmetry": "A1g", "relative_intensity": null, "raman_active": true, "kinetic_energy": "O 100%", "motion": "stretches C–O symmetrically"}, {"frequency_cm-1": 1126, "symmetry": "A1u", "relative_intensity": null, "raman_active": false, "kinetic_energy": "O 99%", "motion": "stretches C–O symmetrically"}, {"frequency_cm-1": 1126, "symmetry": "A2g", "relative_intensity": null, "raman_active": false, "kinetic_energy": "O 100%", "motion": "stretches C–O symmetrically"}, {"frequency_cm-1": 1430, "symmetry": "Eg", "relative_intensity": null, "raman_active": true, "kinetic_energy": "C 73%, O 27%", "motion": "stretches C–O antisymmetrically"}, {"frequency_cm-1": 1447, "symmetry": "Eu (⊥ c)", "relative_intensity": 100, "raman_active": false, "kinetic_energy": "C 73%, O 27%", "motion": "stretches C–O antisymmetrically"}, {"frequency_cm-1": 1453, "symmetry": "Eg", "relative_intensity": null, "raman_active": true, "kinetic_energy": "C 73%, O 27%", "motion": "stretches C–O antisymmetrically"}, {"frequency_cm-1": 1472, "symmetry": "Eu (⊥ c)", "relative_intensity": 2, "raman_active": false, "kinetic_energy": "C 73%, O 27%", "motion": "stretches C–O antisymmetrically"}]}, "structure": {"cell": {"a": 5.025, "c": 33.491}, "sites": [["Ba", "6a", 0, 0, 0.25], ["Mg", "6b", 0, 0, 0], ["C", "12c", 0, 0, 0.1306], ["O", "36f", 0.0418, 0.482, 0.2962]], "relaxed_in": "r²SCAN", "starting_structure": "a calculated one from the Materials Project"}, "ground_state": {"method": "r²SCAN", "program": "dft", "energy_above_hull_meV_per_atom": 1, "magnetic_order": "none"}, "notes_on_the_results": {"notes": ["The Born charges, as means over directions and each element's atoms, are 2.64 for Ba, 2.37 for Mg, 2.14 for C and −1.55 for O. A line's dipole needn't follow from the mean Born charges, since their principal values run from 0.30 to 3.06 for C and from −2.47 to −0.86 for O."]}, "run_times": {"this_property": ["r²SCAN DFPT Γ-point phonons, permittivity and Born charges with their ground state (20 atoms, 49 k-points, further k-points of its own for the field's response): 29 s on 16 vCPUs (AMD EPYC)."]}}